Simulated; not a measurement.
{"formula": "Pt2CuGe", "space_group": "P4/mmm", "property": "plasma frequency and Fermi velocity", "method": {"name": "r²SCAN", "program": "The DFT code and BoltzTraP2 26.3.1", "known_error": "In our tests on 28 metals, its plasma frequencies missed the measured ones by 13% in the median and were mostly too high, most of all in the magnets Fe and FeSn, at 1.7 and 2.6 times the measured."}, "notes": ["BoltzTraP2 interpolated the bands from 320 irreducible k-points. The sums over the Fermi surface are at 300 K, without spin–orbit coupling. The plasma frequency is Drude's, unscreened. All electrons are taken to have one mean free path λ, which isn't calculated. Correlations that make electrons heavier are left out."], "structure": {"cell": {"a": 3.938, "c": 3.666}, "sites": [["Pt", "2e", 0, 0.5, 0.5], ["Cu", "1a", 0, 0, 0], ["Ge", "1c", 0.5, 0.5, 0]], "relaxed_in": "r²SCAN", "starting_structure": "a calculated one from the Alexandria database"}, "values": {"plasma_frequency_eV": 6.12, "rms_fermi_velocity_1e5_m_per_s": 8.15, "resistivity_times_mean_free_path_1e-16_ohm_m2": 11.1, "lowest_plasma_frequency_eV": 5.05, "highest_plasma_frequency_eV": 7.83, "resistivity_times_mean_free_path_along_best_axis_1e-16_ohm_m2": 6.88, "resistivity_times_mean_free_path_along_worst_axis_1e-16_ohm_m2": 16.1}, "ground_state": {"method": "r²SCAN", "program": "dft", "energy_above_hull_meV_per_atom": 98, "magnetic_order": "none"}, "notes_on_the_results": {"notes": ["The plasma frequency is 5.05 eV in the ab plane and 7.83 along c, with a root mean square of 6.12. On their own k-mesh, these sums have 0.31 states per eV and atom at the Fermi level.", "The resistivity times λ is 16.1 × 10⁻¹⁶ Ω m² in the ab plane and 6.88 along c, with a harmonic mean of 11.1.", "The remaining notes are on the crystal's structure and ground state.", "The crystal lies 98 meV per atom above another structure of this formula, one built by analogy with a form of Pt₂CuB, in space group Cmcm."]}, "run_times": {"this_property": ["r²SCAN single point with band energies, 3 runs (4 atoms, 768 k-points): from 9 s (bands at 135 k-points) to 36 s (bands at 320 k-points) on 4 vCPUs (Intel Xeon), summing to 55 s.", "BoltzTraP2, band interpolation and Boltzmann transport, 2 runs (4 atoms, 4 bands): 7 s (135 irreducible k-points) and 8 s (320 irreducible k-points) on 4 vCPUs (AMD EPYC).", "Together these used 4.7 vCPU-minutes."]}}